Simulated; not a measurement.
{"formula": "BaThBr6", "space_group": "Pmma", "property": "band gap", "method": {"name": "HSE06, without phonons or spin–orbit coupling, but for the values that name the coupling", "program": "dft", "known_error": "In our tests on 150 semiconductors to which it gave 1 to 4 eV, HSE06 missed the measured gap by 0.3 eV on average, and was up to about 1 eV too narrow in ionic ones."}, "notes": ["The change that spin–orbit coupling makes to the gap is from HSE06 made self-consistent with it.", "In our tests on 16 gaps under 4 eV, HSE06 with the coupling was 0.2 eV narrower than measured on average, and it can be 1 eV narrower in an ionic crystal.", "Coordinates of k are in the reciprocal axes of the conventional cell."], "values": {"band_gap_eV": 4.0, "gap_type": "indirect, but nearly direct", "valence_top_at": "zone-boundary point k = (0, 0, 0.5)", "conduction_bottom_at": "Γ", "least_direct_gap_eV": 4.01, "least_direct_gap_at": "Γ", "band_gap_with_spin_orbit_eV": 3.87, "gap_type_with_spin_orbit": "direct, or nearly so", "least_direct_gap_with_spin_orbit_eV": 3.87}, "structure": {"cell": {"a": 9.434, "b": 4.545, "c": 11.584}, "sites": [["Ba", "2e", 0.25, 0, 0.2472], ["Th", "2f", 0.25, 0.5, 0.7682], ["Br", "2e", 0.25, 0, 0.5899], ["Br", "2f", 0.25, 0.5, 0.0405], ["Br", "4i", 0.0717, 0, 0.8622], ["Br", "4j", 0.0366, 0.5, 0.3497]], "relaxed_in": "r²SCAN+rVV10", "starting_structure": "a calculated one from the Materials Project"}, "ground_state": {"method": "r²SCAN+rVV10", "program": "dft", "energy_above_hull_meV_per_atom": 45, "band_gap_eV": 2.97, "band_gap_with_spin_orbit_eV": 2.8, "magnetic_order": "none"}, "notes_on_the_results": {"notes": ["At their nearest, the two edges' k-points lie 0.27 Å⁻¹ apart."]}, "run_times": {"this_property": ["HSE06 single point with band energies, 2 runs (16 atoms): 17 s (8 k-points, bands at 1 k-point) and 29 s (20 k-points, bands at 6 k-points) on 16 vCPUs (AMD EPYC).", "HSE06+SOC single point with band energies (16 atoms, 8 k-points, bands at 1 k-point): 3.7 min on 16 vCPUs (AMD EPYC).", "Together these used 71 vCPU-minutes."]}}